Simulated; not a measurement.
{"formula": "Sn5W8O22", "space_group": "P6_3/m", "property": "band gap under pressure", "method": {"name": "r²SCAN+U (U = 3 eV on W), from cells of slightly less and more volume with the shape and atoms relaxed, at 0 K", "program": "dft", "known_error": "In our tests of r²SCAN on nine mostly stiff crystals without moments, the gap's dE/d ln V was on average 1.0 eV from the measured one and its dE/dP 7 meV per GPa, though a soft crystal's error per GPa can be many times that."}, "notes": ["The slopes leave out spin–orbit coupling, which can change them.", "The remaining notes are on the crystal's structure and ground state.", "A U works against bonds between atoms of Mo or W, and favours moments in their place. There are such bonds in this crystal, whose energy above the hull may therefore be much too high, unless the competing phases have them too.", "In our tests on oxides, the gap in r²SCAN with a U missed measured ones by 0.5 eV on average, and was about as often too wide as too narrow."], "caution": "Some of these results are doubtful; see the notes after them.", "structure": {"cell": {"a": 7.739, "c": 18.633}, "sites": [["Sn", "4f", "1/3", "2/3", 0.0682], ["Sn", "6h", 0.1156, 0.3107, 0.25], ["W", "4f", "1/3", "2/3", 0.6701], ["W", "12i", 0.056, 0.2226, 0.56], ["O", "2a", 0, 0, 0.25], ["O", "6h", 0.4662, 0.1658, 0.25], ["O", "12i", 0.0566, 0.2338, 0.1226], ["O", "12i", 0.1221, 0.4645, 0.6245], ["O", "12i", 0.134, 0.72, 0.003]], "relaxed_in": "r²SCAN+U (U = 3 eV on W)", "starting_structure": "a calculated one from the Open Quantum Materials Database"}, "values": {"gap_slope_with_pressure_meV_per_GPa": -9.9, "gap_slope_with_log_volume_eV": 0.72, "least_direct_gap_slope_with_log_volume_eV": 0.6, "hydrostatic_bulk_modulus_GPa": 72.8}, "ground_state": {"method": "r²SCAN+U", "program": "dft", "energy_above_hull_meV_per_atom": 27, "band_gap_eV": 1.79, "band_gap_with_spin_orbit_eV": 1.7, "magnetic_order": "none"}, "notes_on_the_results": {"notes": ["With 2% less and more volume (steps of 0.02 in ln V), and the shape and atoms relaxed, the pressure changes by +1.51 and −1.40 GPa, which is a bulk modulus of 72.8 GPa. Each 1% of volume changes a by 0.38% and c by 0.24%.", "The r²SCAN+U gap changes by −13 meV when squeezed and by +15 meV when stretched, so dE/d ln V is 0.72 eV and dE/dP is −9.9 meV per GPa.", "The least direct gap changes by −13 meV when squeezed and by +11 meV when stretched, so its dE/d ln V is 0.60 eV and its dE/dP is −8.3 meV per GPa.", "A slope of under 1 eV in the volume is within the method's error, so even its sign is unsure."]}, "run_times": {"this_property": ["r²SCAN+U relaxation in a fixed cell, 5 runs (70 atoms, 50 k-points): from 56 s (4 steps) to 2.0 min (5 steps) on 16 vCPUs (Intel Xeon), summing to 7.6 min.", "r²SCAN+U single point with band energies, 3 runs (70 atoms, 50 k-points, bands at 15 k-points): 19 to 56 s each on 16 vCPUs, summing to 2.0 min.", "Together these used 2.6 vCPU-hours."]}}